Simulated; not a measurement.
{"formula": "Ti2CuGa", "space_group": "P4/mmm", "property": "orbital make-up of the electronic states", "method": {"name": "r²SCAN, with Löwdin's projections of the states", "program": "our DFT code", "known_error": "In our tests on 61 crystals, our DFT code and VASP agreed within 0.05 eV on a centre and 1 point on a share nine times in ten, but another choice of orbitals often changes a share by 10 to 60% of itself, and typically moves a centre by 0.1 eV, or by 0.3 for an early metal's d and 0.7 for a metal's p."}, "notes": ["Our DFT code projects the states on free atoms' orbitals, made orthogonal by Löwdin's method, and our own script averages over energy, so counts and shares are approximate.", "A shell's centre is the mean energy of the middle 80% of its filled states, over all its element's atoms, and its marks are the means around their 10% and 90% points. Its count includes its share of the bonds, so a formally empty shell has one too.", "Energies are from the Fermi level, and states are counted down to −12 eV, or −17 for Ti 3d, Ga 4s and Ga 4p. A shell may have gaps between its marks, so its centre is a mean and needn't be a level. Weight in a distant band can pull a mark far out, and the centre too.", "Densities of states are of both spins, and are converged to about 5%, except beside narrow peaks and in dips. Those at the Fermi level are averaged over about 0.1 eV, so beside a steep edge they take in its tail.", "The rest of the states lies in shells that aren't named, such as most elements' outer s, or in no orbital, as between the atoms. Most metals' empty p shells aren't projected on, so their neighbours' counts and shares take in part of that weight.", "The remaining notes are on the crystal's structure and ground state.", "r²SCAN can give a metal moments that are too large, or that the real one lacks, and can choose the wrong order."], "caution": "The crystal's structure or ground state is in some doubt; see the notes after the results.", "values": {"filled_shells": {"Ti 3d": {"electrons_per_atom": 2.9, "centre_eV": -1.71, "lower_mark_eV": -4.3, "upper_mark_eV": -0.4}, "Cu 3d": {"electrons_per_atom": 9.6, "centre_eV": -3.35, "lower_mark_eV": -3.9, "upper_mark_eV": -2.4}, "Ga 4s": {"electrons_per_atom": 1.3, "centre_eV": -6.97, "lower_mark_eV": -8.5, "upper_mark_eV": -3.0}, "Ga 4p": {"electrons_per_atom": 2.7, "centre_eV": -2.87, "lower_mark_eV": -5.4, "upper_mark_eV": -0.8}}, "states_at_the_fermi_level_per_eV_per_atom": 0.51, "mean_states_per_eV_per_atom_in_ranges_from_the_fermi_level": {"−1.5 to 0 eV": 0.76, "−0.3 to 0 eV": 0.55, "0 to 0.3 eV": 0.52, "0 to 1.5 eV": 0.75}, "shares_at_the_fermi_level_percent": {"Ti 3d": 72, "Ga 4p": 12, "Cu 3d": 7, "the rest": 9}, "states_at_the_fermi_level_per_eV_per_atom_of_its_element": {"Ti 3d": 0.73, "Cu 3d": 0.14, "Ga 4s": 0.004, "Ga 4p": 0.24}}, "structure": {"cell": {"a": 3.942, "c": 3.844}, "sites": [["Ti", "2e", 0, 0.5, 0.5], ["Cu", "1a", 0, 0, 0], ["Ga", "1c", 0.5, 0.5, 0]], "relaxed_in": "r²SCAN", "starting_structure": "a calculated one from the Alexandria database"}, "ground_state": {"method": "r²SCAN", "program": "our DFT code", "energy_above_hull_meV_per_atom": 28, "magnetic_order": "ferromagnetic", "kind_of_order_is_decided_in_this_method": false}, "notes_on_the_results": {"notes": ["Within 1.5 eV of the Fermi level the density of states, per eV and atom and averaged over about 0.1 eV, is highest (0.94) at the upper end of that range. Within 1.5 eV of the Fermi level it is lowest (0.51) at the Fermi level.", "The remaining notes are on the crystal's structure and ground state.", "The magnetic order is undecided, since the lowest states are too close to rank with confidence."]}, "run_times": {"this_property": ["Our DFT code, r²SCAN single point with density of states (4 atoms, 9×9×9 k-mesh, 17×17×17 k-mesh for the density of states, spin-polarised): 49 s on 4 vCPUs (AMD EPYC).", "Our DFT code, r²SCAN single point with density of states (4 atoms, 14×14×14 k-mesh, 17×17×17 k-mesh for the density of states, spin-polarised): 38 s on 16 vCPUs (AMD EPYC).", "Together these used 13 vCPU-minutes."]}}